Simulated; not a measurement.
{"material": "amorphous Si₃₉C₂₉H₁₈N₁₄ at 1.949 g/cm³", "family": "covalent amorphous films", "design": {"base": "Si", "second": "H", "second_percent": 18, "third": "N", "third_percent": 14, "fourth": "C", "fourth_percent": 29, "packing": 76}, "nominal_atomic_percent": {"C": 29.0, "H": 18.0, "N": 14.0, "Si": 39.0}, "method": "One cell of this glass, which learned potentials quenched from the melt and DFT then relaxed. One cell's values scatter about the glass's. Springs hindered gas molecules from forming while it was hot, and where there is Si they also hinder any O from bonding to C or H. The density is an input. So fast a quench leaves far more dangling bonds than a real film has, and the composition may really crystallise or unmix. VASP then calculated the cells in r²SCAN+rVV10 at one k-point, without spin. A cell counts as relaxed if no force is over 0.15 eV/Å. A learned potential proposes how the ions follow a strain or a field, and directions in which it slides are pinned. That can leave one cell's modulus a fifth too high. The moduli are Voigt's averages, an upper bound. Neighbours are counted within 0.4 Å of the sum of their covalent radii but not across four-membered rings, and their means are over the atoms other than hydrogen. The mean bond length averages each kind of bond's median, and leaves out bonds to hydrogen. The formation energy is from the elements' crystals and molecules, whose runs had their own cutoff and k-meshes, with no correction. The electrons' responses are plain r²SCAN's. The spectrum is of independent electrons on a finer mesh, with the empty bands raised by HSE06's shift. The index is at 633 nm, from ε∞ in a finite field, with that spectrum's dispersion. A defect's absorption can pull a cell's index below √ε∞.", "check_against_measurements": {"summary": "Against measurements on deposited films, at their measured densities, this method's mean error, and its root-mean-square error in a change, were: Young's modulus 15% high and 31% (9 cases, and 4 with no value); index 31% high and 76% (10 cases, and 7 with no value); dielectric constant κ 4% low and 23% (13 cases, and 1 with no value). Over amorphous materials of all sorts, they were 1% high and 2% for 50 bond lengths, and 1% high and 13% for 53 coordination numbers. The index did no better than predicting no change. No formation energy or thermal conductivity was compared.", "properties": {"Young's modulus": {"bar": "missed, with an error in a change of 31%, against a bar of 22% and 143% for predicting no change", "least_change_taken_as_resolved": "37%"}, "dielectric constant κ": {"bar": "missed, with an error in a change of 23%, against a bar of 15% and 40% for predicting no change", "least_change_taken_as_resolved": "27%"}, "mean bond length": {"bar": "missed, with an error in a change of 2.7% among films, against a bar of 2% and 22% for predicting no change", "least_change_taken_as_resolved": "4%"}, "mean coordination number": {"bar": "missed, with an error in a change of 13% (15% among films), against a bar of 10% and 69% for predicting no change", "least_change_taken_as_resolved": "17%"}}, "failed": {"refractive index": "an error in a change of 76%, against a bar of 3.5% and 18% for predicting no change"}}, "atoms_in_the_cell": {"C": 32, "H": 20, "N": 16, "Si": 44}, "density_g_per_cm3": 1.949, "youngs_modulus_gpa": 118.17, "mean_coordination": 3.717, "mean_bond_length_angstrom": 1.867, "formation_energy_ev_per_atom": -0.146, "pressure_gpa": -5.062, "bulk_modulus_gpa": 62.969, "shear_modulus_gpa": 49.767, "failures": [], "structure_from_the_learned_potential": {"cubic_cell_side_angstrom": 11.668, "positions_angstrom": {"C": [[9.039, 9.303, 2.408], [11.044, 8.142, 6.653], [4.472, 8.809, 10.842], [4.613, 11.275, 4.787], [7.673, 11.58, 0.744], [6.613, 7.164, 8.849], [0.563, 5.838, 8.115], [10.01, 10.158, 11.157], [8.877, 0.942, 9.42], [11.498, 1.809, 5.696], [5.697, 1.205, 2.197], [10.401, 10.841, 4.818], [10.132, 1.635, 0.098], [8.902, 1.992, 6.165], [11.02, 8.23, 9.339], [6.341, 2.32, 4.681], [2.84, 10.804, 9.512], [10.771, 3.323, 8.46], [9.926, 7.096, 0.634], [0.108, 0.634, 9.178], [7.51, 6.531, 5.626], [6.875, 0.092, 6.889], [5.649, 8.935, 6.647], [2.54, 0.304, 2.776], [6.15, 8.673, 3.65], [7.857, 6.514, 2.374], [1.497, 10.94, 6.567], [7.926, 5.343, 11.213], [9.047, 1.715, 3.226], [1.806, 0.238, 4.116], [2.259, 8.355, 8.351], [10.043, 11.166, 7.504]], "H": [[5.516, 5.985, 3.788], [3.649, 8.699, 4.815], [1.008, 5.54, 9.071], [2.419, 1.812, 10.104], [1.763, 8.6, 11.118], [5.707, 8.758, 2.648], [7.277, 4.476, 8.691], [4.417, 3.561, 3.078], [3.213, 1.474, 6.283], [6.924, 5.638, 5.905], [1.963, 3.002, 4.332], [1.187, 5.391, 7.334], [10.786, 4.734, 10.938], [4.801, 8.473, 7.175], [5.915, 2.88, 5.523], [5.623, 6.701, 8.704], [4.327, 8.557, 0.23], [5.364, 4.277, 11.505], [0.205, 3.325, 8.5], [8.33, 9.15, 5.016]], "N": [[9.681, 4.167, 1.628], [0.999, 0.301, 0.089], [10.115, 6.839, 4.077], [8.504, 4.368, 4.204], [0.246, 2.064, 2.523], [8.536, 8.78, 7.365], [7.01, 2.283, 11.426], [6.814, 3.868, 2.007], [9.258, 6.16, 8.524], [7.406, 8.535, 11.512], [4.776, 0.322, 11.221], [10.16, 4.767, 6.289], [6.059, 10.118, 9.323], [11.343, 11.132, 1.971], [7.342, 11.301, 3.941], [0.263, 9.038, 3.93]], "Si": [[6.742, 3.912, 0.232], [9.767, 5.201, 0.219], [10.972, 11.546, 0.323], [8.451, 0.749, 7.527], [10.153, 11.159, 9.37], [8.406, 9.914, 0.563], [6.192, 8.569, 10.143], [2.763, 8.88, 10.048], [6.268, 10.346, 7.668], [9.932, 0.977, 4.866], [6.028, 0.906, 0.407], [0.056, 0.406, 7.243], [10.527, 8.376, 10.995], [4.592, 10.681, 10.276], [7.124, 7.791, 7.035], [4.284, 0.252, 2.999], [9.829, 9.757, 6.429], [5.717, 2.863, 2.971], [10.472, 1.941, 9.736], [2.204, 10.053, 7.982], [1.694, 0.523, 10.184], [7.723, 9.652, 3.742], [1.071, 0.616, 1.785], [9.442, 7.441, 2.472], [8.139, 2.726, 4.638], [7.933, 6.988, 0.503], [0.611, 7.692, 8.116], [6.306, 0.43, 5.178], [10.528, 5.112, 7.973], [10.267, 2.455, 1.884], [0.656, 10.569, 4.883], [0.936, 1.947, 4.19], [11.172, 7.874, 4.895], [6.685, 6.892, 3.859], [8.38, 1.249, 11.199], [9.767, 7.782, 8.122], [9.163, 5.635, 5.159], [7.588, 0.617, 2.53], [10.373, 3.016, 6.59], [2.937, 0.196, 5.581], [4.964, 9.377, 4.937], [10.598, 10.13, 3.099], [8.234, 4.666, 2.536], [7.763, 5.731, 9.324]]}}, "structure_relaxed_by_dft": {"cubic_cell_side_angstrom": 11.668, "positions_angstrom": {"C": [[9.035, 9.306, 2.407], [11.046, 8.148, 6.646], [4.473, 8.787, 10.842], [4.607, 11.276, 4.808], [7.663, 11.584, 0.755], [6.625, 7.169, 8.834], [0.552, 5.846, 8.124], [10.0, 10.162, 11.183], [8.887, 0.91, 9.424], [11.511, 1.812, 5.695], [5.708, 1.206, 2.217], [10.392, 10.83, 4.827], [10.133, 1.619, 0.09], [8.899, 1.989, 6.154], [11.012, 8.344, 9.317], [6.325, 2.337, 4.679], [2.844, 10.788, 9.538], [10.754, 3.305, 8.465], [9.944, 7.096, 0.633], [0.13, 0.619, 9.17], [7.498, 6.542, 5.621], [6.873, 0.102, 6.893], [5.639, 8.951, 6.653], [2.551, 0.316, 2.779], [6.13, 8.673, 3.641], [7.849, 6.51, 2.374], [1.496, 10.943, 6.569], [7.931, 5.337, 11.209], [9.053, 1.715, 3.222], [1.805, 0.241, 4.122], [2.267, 8.356, 8.332], [10.042, 11.186, 7.484]], "H": [[5.51, 5.959, 3.784], [3.637, 8.689, 4.828], [0.993, 5.567, 9.093], [2.456, 1.798, 10.107], [1.747, 8.58, 11.104], [5.68, 8.768, 2.639], [7.296, 4.484, 8.68], [4.395, 3.581, 3.033], [3.216, 1.521, 6.275], [6.91, 5.652, 5.919], [1.989, 3.009, 4.308], [1.182, 5.387, 7.349], [10.79, 4.726, 10.914], [4.806, 8.46, 7.184], [5.943, 2.912, 5.537], [5.634, 6.701, 8.685], [4.329, 8.52, 0.226], [5.359, 4.299, 11.495], [0.192, 3.31, 8.509], [8.316, 9.102, 4.988]], "N": [[9.679, 4.16, 1.62], [0.997, 0.299, 0.09], [10.101, 6.835, 4.074], [8.507, 4.368, 4.2], [0.24, 2.052, 2.534], [8.559, 8.788, 7.344], [7.006, 2.269, 11.428], [6.818, 3.861, 1.998], [9.284, 6.181, 8.56], [7.421, 8.525, 11.496], [4.755, 0.305, 11.265], [10.131, 4.768, 6.308], [6.053, 10.128, 9.331], [11.35, 11.129, 1.978], [7.347, 11.304, 3.946], [0.254, 9.045, 3.933]], "Si": [[6.736, 3.908, 0.222], [9.777, 5.202, 0.211], [10.968, 11.542, 0.33], [8.463, 0.743, 7.538], [10.186, 11.084, 9.352], [8.397, 9.916, 0.578], [6.193, 8.563, 10.139], [2.762, 8.881, 10.043], [6.231, 10.372, 7.673], [9.941, 0.979, 4.867], [6.02, 0.898, 0.426], [0.055, 0.422, 7.245], [10.541, 8.4, 11.004], [4.597, 10.674, 10.303], [7.129, 7.811, 7.03], [4.295, 0.24, 3.0], [9.848, 9.765, 6.42], [5.7, 2.88, 2.97], [10.481, 1.903, 9.732], [2.197, 10.067, 7.996], [1.714, 0.516, 10.192], [7.709, 9.649, 3.736], [1.08, 0.606, 1.79], [9.438, 7.439, 2.473], [8.132, 2.724, 4.631], [7.941, 6.978, 0.503], [0.619, 7.703, 8.101], [6.295, 0.441, 5.185], [10.527, 5.106, 7.993], [10.271, 2.453, 1.876], [0.663, 10.557, 4.886], [0.95, 1.955, 4.192], [11.185, 7.852, 4.886], [6.672, 6.884, 3.848], [8.378, 1.231, 11.195], [9.792, 7.798, 8.106], [9.146, 5.642, 5.162], [7.595, 0.629, 2.537], [10.369, 3.011, 6.58], [2.949, 0.221, 5.597], [4.951, 9.384, 4.941], [10.59, 10.124, 3.098], [8.239, 4.661, 2.531], [7.772, 5.741, 9.327]]}}, "run_times": ["melt and quenches on learned NEPs in LAMMPS, and an anneal on PET-MAD-S 1.6, 6 runs (112 to 113 atoms): 3,491 to 5,198 s each on 4 vCPUs (AMD EPYC, Intel Xeon).", "r²SCAN+rVV10 relaxation in VASP, 4 runs (112 to 113 atoms): 765 to 1,805 s each on 16 vCPUs (AMD EPYC, Intel Xeon).", "r²SCAN response to a field in VASP, with no result: 107 s on 16 vCPUs (AMD EPYC).", "r²SCAN+rVV10 elastic constants in VASP, 4 runs (112 to 113 atoms): 1,155 to 2,161 s each on 16 vCPUs (AMD EPYC, Intel Xeon).", "HSE06 levels in VASP, 3 runs (113 atoms): 103 to 152 s each on 16 vCPUs (AMD EPYC, Intel Xeon).", "r²SCAN optical spectrum in VASP, 3 runs (113 atoms): 536 to 656 s each on 16 vCPUs (AMD EPYC).", "r²SCAN response to a field in VASP, 2 runs (113 atoms): 2,469 to 2,622 s each on 16 vCPUs (AMD EPYC).", "r²SCAN response to a field in VASP (again, by damped steps, as the Born charges had missed their sum rule), 2 runs (113 atoms): 3,245 to 3,361 s each on 16 vCPUs (AMD EPYC).", "r²SCAN+rVV10 force constants in VASP, 2 runs (113 atoms): 1,372 to 2,251 s each on 16 vCPUs (AMD EPYC)."]}